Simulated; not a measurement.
{"formula": "YRh2Sn4", "space_group": "Pnma", "property": "Mössbauer parameters", "of": {"nucleus": "119Sn"}, "method": {"name": "r²SCAN", "program": "dft", "known_error": "In our tests its isomer shifts missed 27 measured ones by 0.12 mm/s on average, and its splittings were typically a quarter off, and too large for tin(II)."}, "notes": ["The parameters are for atoms at rest. Velocities are for the γ ray of 23.87 keV. The splitting has the sign of eQVzz, for the excited level's tabulated quadrupole moment Q of −132 mb (Stone, IAEA, INDC(NDS)-0833, 2021). A site's number counts its element's sites in the structure's order.", "The isomer shift is against CaSnO₃ or SnO₂, from the density at the nucleus by a straight line that is fitted to the measured shifts of 27 sites. How well it ranks similar crystals hasn't been tested.", "Spin–orbit coupling is left out, which can move the gradients at and beside Sn. In our tests it moved some heavy elements' by next to nothing, and Bi's in Bi₂Se₃ by over half."], "structure": {"cell": {"a": 18.306, "b": 4.405, "c": 7.274}, "sites": [["Y", "4c", 0.143, 0.25, 0.009], ["Rh", "4c", 0.2139, 0.25, 0.5234], ["Rh", "4c", 0.4654, 0.25, 0.7506], ["Sn", "4c", 0.0664, 0.25, 0.4767], ["Sn", "4c", 0.305, 0.25, 0.2306], ["Sn", "4c", 0.3184, 0.25, 0.8076], ["Sn", "4c", 0.4668, 0.25, 0.3723]], "relaxed_in": "r²SCAN", "starting_structure": "a calculated one from the Alexandria database"}, "values": {"sites": {"Sn1": {"isomer_shift_mm_per_s": 1.86, "quadrupole_splitting_mm_per_s": 0.58, "Vzz_1e21_V_per_m2": -6.93, "asymmetry": 0.18, "Vzz_axis": "at 18° to its shortest bond (to Rh)"}, "Sn2": {"isomer_shift_mm_per_s": 1.83, "quadrupole_splitting_mm_per_s": -1.3, "Vzz_1e21_V_per_m2": 15.5, "asymmetry": 0.28, "Vzz_axis": "at 86° to its shortest bond (to Rh)"}, "Sn3": {"isomer_shift_mm_per_s": 1.7, "quadrupole_splitting_mm_per_s": -0.58, "Vzz_1e21_V_per_m2": 6.89, "asymmetry": 0.32, "Vzz_axis": "towards a neighbouring Rh"}, "Sn4": {"isomer_shift_mm_per_s": 1.86, "quadrupole_splitting_mm_per_s": -1.34, "Vzz_1e21_V_per_m2": 16.0, "asymmetry": 0.26, "Vzz_axis": "at 89° to its shortest bond (to Rh)"}}, "mean_isomer_shift_mm_per_s": 1.81}, "ground_state": {"method": "r²SCAN", "program": "dft", "energy_above_hull_meV_per_atom": 11, "magnetic_order": "none"}, "notes_on_the_results": {"notes": ["By Löwdin's projections, Sn1's valence shell holds 1.42 s and 2.51 p electrons, of which the p orbital along the axis of Vzz holds 0.87 electrons, and the two across it 0.82 each on average; Sn2's valence shell holds 1.36 s and 2.73 p electrons, of which the p orbital along the axis of Vzz holds 0.81 electrons, and the two across it 0.96 each on average; Sn4's valence shell holds 1.36 s and 2.71 p electrons, of which the p orbital along the axis of Vzz holds 0.79 electrons, and the two across it 0.96 each on average. These counts move charge from anions to cations, so they compare only between sites with like neighbours, and to about 0.03 electron. In our tests an imbalance of under 0.2 electron followed the gradient poorly. In a few test crystals an s electron was worth about +3.6 mm/s of shift, and a p electron −0.4."]}, "run_times": {"this_property": ["r²SCAN single point with electric field gradients, 2 runs (28 atoms): 37 s (100 k-points) and 58 s (160 k-points) on 16 vCPUs (Intel Xeon).", "r²SCAN single point (28 atoms, 160 k-points): 63 s on 16 vCPUs (Intel Xeon).", "Together these used 42 vCPU-minutes."]}}